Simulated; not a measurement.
{"formula": "Ba6RhSe2Br3", "space_group": "C2/m", "property": "band gap", "method": {"name": "HSE06, without phonons or spin–orbit coupling", "program": "dft", "known_error": "In our tests HSE06 and r²SCAN disagreed on which magnets are half-metals, as on Co₂MnSi and Co₂FeSi, and we have no test of one spin's gap against measurement."}, "notes": ["HSE06 exaggerates a metal's splitting of the spins, and can make a half-metal of one that really has no such gap, or no moments.", "The calculation keeps the crystal's symmetry, so it could miss a gap that needs orbitals or charges to order, or atoms to pair.", "An atomic sphere holds only a third to three quarters of a 4d or 5d ion's spin.", "The remaining notes are on the crystal's structure and ground state.", "r²SCAN+rVV10 can give a metal moments that are too large, or that the real one lacks, and can choose the wrong order."], "values": {"band_gap_eV": 0.0, "gap_of_one_spin_eV": 1.62, "sizes_of_the_largest_moments_within_atomic_spheres_μB": {"Rh": 0.12}}, "structure": {"cell": {"a": 8.158, "b": 13.91, "c": 8.133, "beta": 109.93}, "sites": [["Ba", "4i", 0.2437, 0, 0.7653], ["Ba", "8j", 0.2269, 0.1544, 0.2179], ["Rh", "2a", 0, 0, 0], ["Se", "4g", 0, 0.3338, 0], ["Br", "2d", 0, 0.5, 0.5], ["Br", "4h", 0, 0.1801, 0.5]], "relaxed_in": "r²SCAN+rVV10", "starting_structure": "a calculated one from the Alexandria database"}, "ground_state": {"method": "r²SCAN+rVV10", "program": "dft", "energy_above_hull_meV_per_atom": 18, "band_gap_eV": 0.0, "magnetic_order": "ferromagnetic"}, "notes_on_the_results": {"notes": ["It is a half-metal in HSE06: the minority spin has a gap of 1.62 eV, with the Fermi level about 1.5 eV above the gap's lower edge.", "In r²SCAN+rVV10 it isn't a half-metal."]}, "run_times": {"this_property": ["HSE06 single point with band energies (12 atoms, 36 k-points, bands at 12 k-points, spin-polarised): 82 s on 32 vCPUs (Intel Xeon).", "PBEsol+U single point (12 atoms, 8 k-points, spin-polarised): 18 s on 4 vCPUs (Intel Xeon).", "HSE06 single point (12 atoms, 36 k-points, spin-polarised): 63 s on 32 vCPUs (Intel Xeon).", "Together these used 79 vCPU-minutes."]}}